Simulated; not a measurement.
{"formula": "Ta6WAl", "space_group": "Pm-3", "property": "orbital make-up of the electronic states", "method": {"name": "r²SCAN, with Löwdin's projections of the states", "program": "our DFT code", "known_error": "In our tests on 61 crystals, our DFT code and VASP agreed within 0.05 eV on a centre and 1 point on a share nine times in ten, but another choice of orbitals often changes a share by 10 to 60% of itself, and typically moves a centre by 0.1 eV, or by 0.3 for an early metal's d and 0.7 for a metal's p."}, "notes": ["Our DFT code projects the states on free atoms' orbitals, made orthogonal by Löwdin's method, and our own script averages over energy, so counts and shares are approximate.", "A shell's centre is the mean energy of the middle 80% of its filled states, over all its element's atoms, and its marks are the means around their 10% and 90% points. Its count includes its share of the bonds, so a formally empty shell has one too.", "Energies are from the Fermi level, and states are counted down to −17 eV. A shell may have gaps between its marks, so its centre is a mean and needn't be a level. Weight in a distant band can pull a mark far out, and the centre too.", "Densities of states are of both spins, and are converged to about 5%, except beside narrow peaks and in dips. Those at the Fermi level are averaged over about 0.1 eV, so beside a steep edge they take in its tail.", "The rest of the states lies in shells that aren't named, such as most elements' outer s, or in no orbital, as between the atoms. Most metals' empty p shells aren't projected on, so their neighbours' counts and shares take in part of that weight.", "These states are calculated without spin–orbit coupling, which would split Ta 5d and W 5d."], "structure": {"cell": {"a": 5.194}, "sites": [["Ta", "6f", 0.2467, 0, 0.5], ["W", "1a", 0, 0, 0], ["Al", "1b", 0.5, 0.5, 0.5]], "relaxed_in": "r²SCAN", "starting_structure": "a calculated one from the Alexandria database"}, "values": {"filled_shells": {"Ta 5d": {"electrons_per_atom": 4.0, "centre_eV": -1.98, "lower_mark_eV": -4.3, "upper_mark_eV": -0.5}, "W 5d": {"electrons_per_atom": 4.9, "centre_eV": -2.09, "lower_mark_eV": -4.0, "upper_mark_eV": -0.5}, "Al 3p": {"electrons_per_atom": 2.4, "centre_eV": -2.89, "lower_mark_eV": -5.4, "upper_mark_eV": -1.1}}, "states_at_the_fermi_level_per_eV_per_atom": 0.83, "mean_states_per_eV_per_atom_in_ranges_from_the_fermi_level": {"−1.5 to 0 eV": 1.08, "−0.3 to 0 eV": 0.71, "0 to 0.3 eV": 0.66, "0 to 1.5 eV": 0.6}, "shares_at_the_fermi_level_percent": {"Ta 5d": 70, "W 5d": 16, "Al 3p": 2, "the rest": 12}, "states_at_the_fermi_level_per_eV_per_atom_of_its_element": {"Ta 5d": 0.78, "W 5d": 1.05, "Al 3p": 0.11}}, "ground_state": {"method": "r²SCAN", "program": "our DFT code", "energy_above_hull_meV_per_atom": 40, "magnetic_order": "none"}, "notes_on_the_results": {"notes": ["Within 1.5 eV of the Fermi level the density of states, per eV and atom and averaged over about 0.1 eV, is highest (1.34) at −1.00 eV. It stays above half of that from −2.43 to −0.18 eV, which reaches beyond those 1.5 eV. Within 1.5 eV of the Fermi level it is lowest (0.45) at the upper end of that range."]}, "run_times": {"this_property": ["Our DFT code, r²SCAN single point with density of states (8 atoms, 7×7×7 k-mesh, 13×13×13 k-mesh for the density of states): 22 s on 4 vCPUs (AMD EPYC)."]}}